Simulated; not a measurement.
{"formula": "PdGaSb", "space_group": "F-43m", "property": "optical response and colour of a metal", "method": {"name": "r²SCAN", "program": "dft", "known_error": "In our tests on 21 metals, its reflectance near 633 nm missed the measured one by 4 percentage points in the median, but by 19 to 28 in copper, TiN and AuAl₂, and in an earlier test by 38 in VN."}, "notes": ["The spectrum is that of independent particles, without local fields or spin–orbit coupling. The free electrons' damping isn't calculated, but taken as 0.1 eV. The transitions between bands are smeared by 0.1 eV, and their lifetimes, which would smooth peaks and dips, are left out.", "A reflectance is a flat surface's at normal incidence, and the colour is that of its mirror reflection in daylight. They and ε are means over polarisations. The film is free-standing and has that mean ε, and the sunlight is AM1.5G. The sphere is far smaller than the wavelength, and a value for a range is a mean over photon energy.", "The lowest plasmon is taken as the first energy at which ε₁ rises through zero with an ε₂ under 2, or under 5 if that zero is sharp. The strongest peak of energy loss can lie far higher. Over 8 eV ε₁ often grazes zero, so the plasmon can be many eV wide, and another zero could have counted. Its energy hasn't been tested against measurement."], "values": {"unscreened_plasma_energy_of_free_electrons_eV": 6.21, "lowest_plasmon_eV": 14.0, "interband_onset_eV": null, "reflectance_percent": {"450 nm": 65, "550 nm": 58, "633 nm": 53, "650 nm": 52}, "permittivity_at_633_nm": {"ε1": 5.7, "ε2": 24}, "interband_ε2": {"0.5 eV": 45, "0.75 eV": 30, "1 eV": 17, "1.25 eV": 15, "1.5 eV": 12, "2 eV": 24, "3 eV": 12, "5 eV": 7.2}, "colour_CIELAB": {"L*": 81, "a*": -3, "b*": -5, "C*": 6}, "sunlight_absorbed_by_an_opaque_piece_percent": 37, "daylight_through_a_10_nm_film_percent": 16, "absorption_of_a_small_sphere_in_water_um2_per_um3": {"400 to 700 nm": 13, "700 to 1350 nm": 7.2}, "mean_interband_ε2_from_800_to_2500_nm": 22}, "structure": {"cell": {"a": 6.258}, "sites": [["Pd", "4a", 0, 0, 0], ["Ga", "4c", 0.25, 0.25, 0.25], ["Sb", "4d", 0.75, 0.75, 0.75]], "relaxed_in": "r²SCAN", "starting_structure": "a calculated one from the Alexandria database"}, "ground_state": {"method": "r²SCAN", "program": "dft", "energy_above_hull_meV_per_atom": 117, "magnetic_order": "none"}, "notes_on_the_results": {"notes": ["The mean ε₁ first rises through zero at 1.55 eV, but with an ε₂ of 14 that is too damped to count as a plasmon. The lowest zero that is sharp, or has little loss, is the plasmon at 14.00 eV.", "Up to 8 eV, the mean ε₂ of the transitions between bands has local peaks of 46 at 0.5 eV, 28 at 2.3 eV and 8.8 at 5.9 eV. It is already over 1 at 0.3 eV, the lowest energy that is looked at, so no onset is given. A clear window, in which it stays under 1 just above the plasmon, is looked for only where the plasmon lies under 5 eV.", "Between 0.5 and 5 eV, a small sphere of it in water absorbs with its most prominent peak at 3.60 eV, where its cross-section for each volume is 41 μm² per μm³ and ε is −2.9 + 9.3i. By 5 eV that cross-section has risen further, to 69. The sphere's plasmon needs ε₁ near −3.5 and a small ε₂."]}, "run_times": {"this_property": ["r²SCAN single point with independent-particle optics (3 atoms, 1,024 k-points, 48 bands, k·p interpolation between the k-points): 17 s on 4 vCPUs (Intel Xeon)."]}}